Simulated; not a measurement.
{"formula": "Ba3Nb2O2(PO4)4", "space_group": "P-1", "property": "electric field gradients and quadrupole couplings", "method": {"name": "r²SCAN", "program": "dft", "known_error": "In our tests on 74 crystals, 83 quadrupole couplings of various elements lay typically 10% from the measured ones, and within 25% four times in five, though small ones can be far off."}, "notes": ["The gradients are for atoms at rest. Vzz is the tensor's principal value of largest size. A coupling is the size of eQVzz/h, for the isotope's tabulated quadrupole moment Q (Stone, IAEA, INDC(NDS)-0833, 2021). A site's number counts its element's sites in the structure's order.", "The remaining notes are on the crystal's structure and ground state.", "In a wide-gap oxide of Ti, V, Nb, Ta, Mo or W, the gap in r²SCAN is typically 0 to 15% below the measured edge of absorption, by our tests."], "caution": "Some of these results are doubtful; see the notes after them.", "structure": {"cell": {"a": 4.943, "b": 8.983, "c": 9.565, "alpha": 87.41, "beta": 79.98, "gamma": 78.93}, "sites": [["Ba", "1a", 0, 0, 0], ["Ba", "2i", 0.5062, 0.7704, 0.4067], ["Nb", "2i", 0.2336, 0.6162, 0.7714], ["P", "2i", 0.2038, 0.6306, 0.1395], ["P", "2i", 0.3191, 0.1231, 0.2793], ["O", "2i", 0.0344, 0.7525, 0.2405], ["O", "2i", 0.0465, 0.1871, 0.2169], ["O", "2i", 0.0656, 0.4901, 0.1394], ["O", "2i", 0.2492, 0.0674, 0.4304], ["O", "2i", 0.2318, 0.5688, 0.5957], ["O", "2i", 0.2561, 0.6919, 0.9877], ["O", "2i", 0.468, 0.2607, 0.2868], ["O", "2i", 0.4886, 0.5719, 0.1911], ["O", "2i", 0.4938, 0.0011, 0.1796]], "relaxed_in": "r²SCAN", "starting_structure": "a measured one from the Crystallography Open Database"}, "values": {"sites": {"Ba1": {"Vzz_1e21_V_per_m2": -10.4, "asymmetry": 0.4, "isotope": "137Ba", "quadrupole_coupling_size_MHz": 59.3, "highest_NQR_line_MHz": 30.4}, "Ba2": {"Vzz_1e21_V_per_m2": -7.16, "asymmetry": 0.62, "isotope": "137Ba", "quadrupole_coupling_size_MHz": 40.8, "highest_NQR_line_MHz": 21.7}, "Nb": {"Vzz_1e21_V_per_m2": 4.78, "asymmetry": 0.81, "Vzz_axis": "at 90° to its shortest bond (to O)", "isotope": "93Nb", "quadrupole_coupling_size_MHz": 37.0, "highest_NQR_line_MHz": 5.83}, "P1": {"Vzz_1e21_V_per_m2": -2.94, "asymmetry": 0.9}, "P2": {"Vzz_1e21_V_per_m2": -3.95, "asymmetry": 0.81}, "O1": {"Vzz_1e21_V_per_m2": 7.58, "asymmetry": 0.1, "isotope": "17O", "quadrupole_coupling_size_MHz": 4.69, "highest_NQR_line_MHz": 1.4}, "O2": {"Vzz_1e21_V_per_m2": 8.94, "asymmetry": 0.23, "isotope": "17O", "quadrupole_coupling_size_MHz": 5.53, "highest_NQR_line_MHz": 1.64}, "O3": {"Vzz_1e21_V_per_m2": 9.46, "asymmetry": 0.23, "isotope": "17O", "quadrupole_coupling_size_MHz": 5.86, "highest_NQR_line_MHz": 1.74}, "O4": {"Vzz_1e21_V_per_m2": 7.31, "asymmetry": 0.09, "isotope": "17O", "quadrupole_coupling_size_MHz": 4.53, "highest_NQR_line_MHz": 1.36}, "O5": {"Vzz_1e21_V_per_m2": -4.39, "asymmetry": 0.48, "isotope": "17O", "quadrupole_coupling_size_MHz": 2.72, "highest_NQR_line_MHz": 0.783}, "O6": {"Vzz_1e21_V_per_m2": 8.67, "asymmetry": 0.12, "isotope": "17O", "quadrupole_coupling_size_MHz": 5.37, "highest_NQR_line_MHz": 1.61}, "O7": {"Vzz_1e21_V_per_m2": 9.0, "asymmetry": 0.17, "isotope": "17O", "quadrupole_coupling_size_MHz": 5.57, "highest_NQR_line_MHz": 1.66}, "O8": {"Vzz_1e21_V_per_m2": 9.24, "asymmetry": 0.23, "isotope": "17O", "quadrupole_coupling_size_MHz": 5.72, "highest_NQR_line_MHz": 1.7}, "O9": {"Vzz_1e21_V_per_m2": 7.55, "asymmetry": 0.11, "isotope": "17O", "quadrupole_coupling_size_MHz": 4.67, "highest_NQR_line_MHz": 1.4}}}, "ground_state": {"method": "r²SCAN", "program": "dft", "energy_above_hull_meV_per_atom": 0, "magnetic_order": "none"}, "notes_on_the_results": {"notes": ["By Löwdin's projections, Nb's d orbitals hold 2.99 electrons, and dxy + dx²−y² − (dxz + dyz)/2 − dz² is +0.12, with z along the axis of Vzz. These counts move charge from anions to cations, so they compare only between sites with like neighbours, and to about 0.03 electron. A positive imbalance makes Vzz more positive, but uneven p orbitals, which aren't counted, often outweigh it.", "Where the asymmetry is near 1, Vzz's sign and axis say little."]}, "run_times": {"this_property": ["r²SCAN single point with electric field gradients (27 atoms, 96 k-points): 21 s on 16 vCPUs (AMD EPYC).", "r²SCAN single point (27 atoms, 96 k-points): 22 s on 16 vCPUs (AMD EPYC).", "Together these used 11 vCPU-minutes."]}}